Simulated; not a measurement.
{"formula": "C6H16Br4Cu2N2", "space_group": "P2_1/c", "property": "electric field gradients and quadrupole couplings", "method": {"name": "r²SCAN+rVV10", "program": "dft", "known_error": "In our tests on 74 crystals, 83 quadrupole couplings of various elements lay typically 10% from the measured ones, and within 25% four times in five, though small ones can be far off."}, "notes": ["The gradients are for atoms at rest. Vzz is the tensor's principal value of largest size. A coupling is the size of eQVzz/h, for the isotope's tabulated quadrupole moment Q (Stone, IAEA, INDC(NDS)-0833, 2021). A site's number counts its element's sites in the structure's order.", "Our tests had no ²H, and no ¹⁴N in a molecule. Where water or a CH₃, NH₃ or NH₄ group turns, a measured coupling is an average, and can be far smaller.", "The remaining notes are on the crystal's structure and ground state.", "r²SCAN binds monovalent Cu in halides too weakly against divalent Cu and the metal, by 0.3 to 0.5 eV for each Cu atom in our tests against measurement. So it makes the real CuCl, CuBr and CuI unstable, and halides with less Cu too stable.", "r²SCAN+rVV10 puts Cu's and Ag's filled d levels too high, so such a compound's gap is typically 0.6 to 1.1 eV too narrow, and can close."], "caution": "Some of these results are doubtful; see the notes after them.", "values": {"sites": {"N": {"Vzz_1e21_V_per_m2": -1.76, "asymmetry": 0.86, "isotope": "14N", "quadrupole_coupling_size_MHz": 0.869, "highest_NQR_line_MHz": 0.838}, "H1": {"Vzz_1e21_V_per_m2": 2.56, "asymmetry": 0.04, "isotope": "2H", "quadrupole_coupling_size_MHz": 0.177, "highest_NQR_line_MHz": 0.135}, "H2": {"Vzz_1e21_V_per_m2": 2.59, "asymmetry": 0.07, "isotope": "2H", "quadrupole_coupling_size_MHz": 0.179, "highest_NQR_line_MHz": 0.137}, "H3": {"Vzz_1e21_V_per_m2": 2.66, "asymmetry": 0.07, "isotope": "2H", "quadrupole_coupling_size_MHz": 0.184, "highest_NQR_line_MHz": 0.141}, "H4": {"Vzz_1e21_V_per_m2": 2.82, "asymmetry": 0.03, "isotope": "2H", "quadrupole_coupling_size_MHz": 0.195, "highest_NQR_line_MHz": 0.147}, "H5": {"Vzz_1e21_V_per_m2": 2.75, "asymmetry": 0.05, "isotope": "2H", "quadrupole_coupling_size_MHz": 0.19, "highest_NQR_line_MHz": 0.145}, "H6": {"Vzz_1e21_V_per_m2": 2.58, "asymmetry": 0.03, "isotope": "2H", "quadrupole_coupling_size_MHz": 0.178, "highest_NQR_line_MHz": 0.135}, "H7": {"Vzz_1e21_V_per_m2": 2.71, "asymmetry": 0.03, "isotope": "2H", "quadrupole_coupling_size_MHz": 0.187, "highest_NQR_line_MHz": 0.142}, "H8": {"Vzz_1e21_V_per_m2": 2.73, "asymmetry": 0.04, "isotope": "2H", "quadrupole_coupling_size_MHz": 0.189, "highest_NQR_line_MHz": 0.144}, "Cu": {"Vzz_1e21_V_per_m2": 1.61, "asymmetry": 0.68, "Vzz_axis": "at 84° to its shortest bond (to Br)", "isotope": "63Cu", "quadrupole_coupling_size_MHz": 8.57, "highest_NQR_line_MHz": 4.61}, "C1": {"Vzz_1e21_V_per_m2": 3.79, "asymmetry": 0.32}, "C2": {"Vzz_1e21_V_per_m2": 3.74, "asymmetry": 0.29}, "C3": {"Vzz_1e21_V_per_m2": 1.32, "asymmetry": 0.07}, "Br1": {"Vzz_1e21_V_per_m2": 13.7, "asymmetry": 0.98, "isotope": "79Br", "quadrupole_coupling_size_MHz": 102, "highest_NQR_line_MHz": 58.8}, "Br2": {"Vzz_1e21_V_per_m2": 23.2, "asymmetry": 0.5, "isotope": "79Br", "quadrupole_coupling_size_MHz": 173, "highest_NQR_line_MHz": 90.2}}}, "structure": {"cell": {"a": 8, "b": 7.673, "c": 11.877, "beta": 117.08}, "sites": [["N", "4e", 0.1717, 0.0918, 0.0377], ["H", "4e", 0.0127, 0.5996, 0.6546], ["H", "4e", 0.0571, 0.7481, 0.4871], ["H", "4e", 0.1089, 0.2109, 0.173], ["H", "4e", 0.1666, 0.6109, 0.2813], ["H", "4e", 0.2422, 0.2003, 0.0295], ["H", "4e", 0.2706, 0.0091, 0.1041], ["H", "4e", 0.3124, 0.0601, 0.8716], ["H", "4e", 0.3254, 0.6484, 0.4413], ["Cu", "4e", 0.4986, 0.5164, 0.1148], ["C", "4e", 0.0324, 0.1505, 0.0803], ["C", "4e", 0.0812, 0.0025, 0.9116], ["C", "4e", 0.231, 0.5523, 0.375], ["Br", "4e", 0.2198, 0.0418, 0.4166], ["Br", "4e", 0.4543, 0.7186, 0.7242]], "relaxed_in": "r²SCAN+rVV10", "starting_structure": "a measured one from the Crystallography Open Database"}, "ground_state": {"method": "r²SCAN+rVV10", "program": "dft", "energy_above_hull_meV_per_atom": 77, "magnetic_order": "none"}, "notes_on_the_results": {"notes": ["By Löwdin's projections, Cu's d orbitals hold 9.91 electrons, and dxy + dx²−y² − (dxz + dyz)/2 − dz² is −0.01, with z along the axis of Vzz. These counts move charge from anions to cations, so they compare only between sites with like neighbours, and to about 0.03 electron. A positive imbalance makes Vzz more positive, but uneven p orbitals, which aren't counted, often outweigh it.", "Where the asymmetry is near 1, Vzz's sign and axis say little."]}, "run_times": {"this_property": ["r²SCAN+rVV10 single point with electric field gradients (60 atoms, 60 k-points): 23 s on 16 vCPUs (AMD EPYC).", "r²SCAN+rVV10 single point (60 atoms, 60 k-points): 51 s on 16 vCPUs (AMD EPYC).", "Together these used 20 vCPU-minutes."]}}